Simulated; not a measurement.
{"formula": "NaLiMoF6", "space_group": "C2/c", "property": "effective masses", "method": {"name": "r²SCAN+U without spin–orbit coupling or phonons, as the bare bands' conductivity masses, averaged over each edge's carriers at 300 K", "program": "The DFT code and BoltzTraP2 26.3.1"}, "notes": ["A carrier's mass is the harmonic mean over directions.", "The distance to the next band is the least at one k-point, among the states within 0.1 eV of the edge.", "A density-of-states mass is that of one band with both spins which would hold as many carriers.", "The moments are held in their order, which a real crystal may have lost at 300 K. Another order, even of nearly the same energy, can halve or double a heavy mass.", "Values are capped at 50 mₑ. A heavier mass is only rough, and the interpolation's noise can make it far too light.", "These masses can depend strongly on the U, and with the same U two codes differed by a quarter in one of our tests. Real carriers in such a crystal may hop as small polarons, which are left out.", "Coordinates of k are in the reciprocal axes of the conventional cell.", "The remaining notes are on the crystal's structure and ground state.", "The gap in r²SCAN+U may be too narrow, but a U on Mo or W can also open a gap in a crystal that is really a metal.", "r²SCAN+U can choose the wrong magnetic order, or give one to a crystal that really has none.", "With a U, an order of the d orbitals can distort a crystal far more than it really does."], "caution": "Some of these results are doubtful; see the notes after them.", "values": {"electron_mass_mₑ": "over 50", "electron_masses_by_direction_mₑ": {"along b": "over 50", "at 19° from [101]": "over 50", "at 14° from [10−1]": "over 50"}, "electron_density_of_states_mass_mₑ": 20, "effective_density_of_conduction_states_at_300_K_per_cm3": 2.2e+21, "conduction_bottom_at": "zone-boundary point k = (0, 1, 0)", "distance_to_the_next_conduction_band_of_its_spin_eV": 0.0, "distance_to_the_conduction_bottom_of_the_other_spin_eV": 1.08, "hole_mass_mₑ": 32, "hole_masses_by_direction_mₑ": {"at 5° from a": 13, "at 5° from the normal to the ab plane": "over 50", "along b": "over 50"}, "hole_density_of_states_mass_mₑ": 16, "effective_density_of_valence_states_at_300_K_per_cm3": 1.7e+21, "valence_top_at": "Γ", "distance_to_the_next_valence_band_of_its_spin_eV": 0.0, "distance_to_the_valence_top_of_the_other_spin_eV": 2.63}, "structure": {"cell": {"a": 5.318, "b": 8.945, "c": 9.678, "beta": 90.12}, "sites": [["Na", "4a", 0, 0, 0], ["Li", "4e", 0, 0.322, 0.25], ["Mo", "4e", 0, 0.6643, 0.25], ["F", "8f", 0.144, 0.4991, 0.8582], ["F", "8f", 0.17, 0.1866, 0.8619], ["F", "8f", 0.1792, 0.1726, 0.3594]], "relaxed_in": "r²SCAN+U (U = 2.7 eV on Mo)", "starting_structure": "a calculated one from the Alexandria database"}, "ground_state": {"method": "r²SCAN+U", "program": "dft", "energy_above_hull_meV_per_atom": 14, "magnetic_order": "ferromagnetic", "kind_of_order_is_decided_in_this_method": false}, "notes_on_the_results": {"notes": ["Electrons, whose edge lies at the zone-boundary point k = (0, 1, 0): 58 mₑ along b, 91 at 19° from [101] and 250 at 14° from [10−1], with a harmonic mean of 93. Their density-of-states mass, that of one band with both spins which would hold as many carriers as all their valleys do, is 19.9 mₑ. At the edge's own wavevector, the next band of its spin lies 0.02 eV higher. Among the states within 0.1 eV of the edge, that vertical distance falls to zero. The other spin's edge lies about 1.08 eV higher.", "The valence band comes within 0.02 eV of its top at the zone-boundary point k = (0, 1, 0) too.", "Holes, whose edge lies at Γ: 12.9 mₑ at 5° from a, 76 at 5° from the normal to the ab plane and 340 along b, with a harmonic mean of 32.0. Their band comes within 0.02 eV of that edge at the zone-boundary point k = (0, 1, 0), where the gap counts as direct. Their density-of-states mass, that of one band with both spins which would hold as many carriers as all their valleys do, is 16.4 mₑ. At the edge's own wavevector, the next band of its spin lies 0.04 eV lower. Among the states within 0.1 eV of the edge, that vertical distance falls to zero. The other spin's edge lies about 2.63 eV lower.", "A check of the slopes at some points suggests that the interpolation makes the holes about 12% too heavy.", "The remaining notes are on the crystal's structure and ground state.", "The crystal's relaxation began in space group P-31c with 18 atoms in the primitive cell, and didn't keep that symmetry.", "The magnetic order is undecided, since the lowest states are too close to rank with confidence."], "on_the_method": {"known_error": "We have no test on magnets or on bands as narrow as its electrons' and holes', whose masses depend strongly on the functional and the U, and whose real carriers often hop as small polarons."}}, "run_times": {"this_property": ["r²SCAN+U single point with band energies, 4 runs (18 atoms, 180 k-points, spin-polarised): from 18 s (bands at 36 k-points) to 68 s (bands at 320 k-points) on 16 vCPUs (Intel Xeon), summing to 2.9 min.", "BoltzTraP2, band interpolation and Boltzmann transport (18 atoms, 6 bands, 78 irreducible k-points): 6 s on 4 vCPUs (AMD EPYC).", "Together these used 47 vCPU-minutes."]}}